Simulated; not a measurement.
{"formula": "LaN", "space_group": "Fm-3m", "property": "relaxed structure and ground state", "method": {"name": "MS2", "program": "VASP 6.6.1", "in_general": "The crystal is relaxed with density functional theory in VASP, a plane-wave PAW code, using MS2, a meta-GGA functional, with spin. DFT starts from a learned potential's guess (PET-MAD or PET-OMat) where that lies near the starting structure, and from the starting structure too where the guess goes far. A few collinear magnetic orders are tried wherever a moment survives, and the relaxation keeps the starting symmetry unless such an order lowers it. All this is at 0 K, for perfectly ordered crystals, without zero-point energy, spin–orbit coupling, a Hubbard U or long-range dispersion forces. VASP gives the energies, forces and stresses, and our own optimiser moves the atoms and the cell, with the stress corrected for the finite cutoff. In our tests, runs on one structure settled in states up to 0.17 eV per atom apart, and volumes were up to 8% too small."}, "values": {"volume_Å3_per_atom": 18.32, "density_g_per_cm3": 6.93, "formation_energy_eV_per_atom": -1.35, "band_gap_eV": 0.0, "magnetic_order": "none"}, "structure": {"cell": {"a": 5.272}, "sites": [["La", "4a", 0, 0, 0], ["N", "4b", 0.5, 0.5, 0.5]], "relaxed_in": "MS2", "starting_structure": "a measured one from the Crystallography Open Database", "before_relaxation": {"space_group": "Fm-3m", "cell": {"a": 5.29}, "sites": [["La", "4a", 0, 0, 0], ["N", "4b", 0.5, 0.5, 0.5]]}}, "measured": ["Measured at an unlisted temperature: a = 5.290 Å (Monatshefte für Chemie 111, 1185, 1980; COD 1537959). The relaxed volume is 1.0% smaller."], "notes_on_the_results": {"notes": ["Relaxed LaN: space group Fm-3m, 2 atoms in the primitive cell, 18.32 Å³ per atom, 6.93 g/cm³", "Neighbours: La has 6 N at 2.64 Å and 12 La at 3.73 Å [LaN₆ octahedron]. N has 6 La at 2.64 Å.", "Formation energy: −1.350 eV per atom, from double hcp La (space group P6_3/mmc) and N₂ molecules.", "Magnetism: no moments. No lower state came from starting with parallel spins.", "Band gap (MS2): none, as the valence and conduction bands overlap, by at least 0.03 eV. The density of states at the Fermi level, averaged over about 0.1 eV, is 0.04 per eV per atom."]}, "run_times": {"this_calculation": ["VASP, MS2 single point, 4 runs (2 atoms): from 19 s (5×5×5 k-mesh, spin-polarised, light settings) to 41 s (10×10×10 k-mesh, spin-polarised, light settings) on 4 vCPUs, summing to 1.9 min.", "The learned potential PET-OMat, finite-difference Hessian to precondition DFT's relaxation, 2 runs (2 atoms): 8 to 12 s each on 4 vCPUs.", "VASP, MS2 relaxation, 2 runs (2 atoms, 3 steps): 49 s (7×7×7 k-mesh) and 72 s (14×14×14 k-mesh) on 4 vCPUs.", "VASP, MS2 single point with band energies (2 atoms, 11×11×11 k-mesh, bands at 472 k-points): 1.8 min on 4 vCPUs (Intel Xeon).", "Together these used 24 vCPU-minutes."]}}